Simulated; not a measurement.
{"formula": "MgAlVO4", "space_group": "Imma", "property": "dielectric response", "method": {"name": "r²SCAN+U (U = 1 eV on V) finite displacements for the vibrations and the Born charges, by forces and Berry phases, and HSE06 perturbation theory for the electronic permittivity, at 0 K, in its magnetic order and averaged over that order's domains", "program": "dft", "known_error": "In our tests of this method on magnetic insulators in which HSE06 gave a value, most of them with a U, the electronic permittivity was typically 5% from the measured one (12 crystals, whose mean errors reached 10%), and the static one typically 7% (15, many measured at room temperature, whose mean errors reached 21%)."}, "notes": ["Perturbation theory here doesn't take r²SCAN with spin, so the electronic permittivity is HSE06's, on the same structure.", "The indices and the reflectance, at normal incidence, hold well below the gap and above the vibrations, and the polarisability is by Clausius and Mossotti's relation. A single permittivity is a mean over directions, and the single index and the reflectance follow from the mean electronic permittivity. The principal indices are listed lowest first, and the birefringence is their spread.", "Tensors have x along a and y in the plane of a and b, and a Born tensor is that of the atom at its site's listed position, with a row for each direction of the field. An element's sites are numbered in the structure's order.", "The listed frequencies are harmonic, at Γ and transverse, with each degenerate set given once, and a negative one is imaginary. Stability away from Γ wasn't calculated.", "The remaining notes are on the crystal's structure and ground state.", "In our tests on oxides, the gap in r²SCAN with a U missed measured ones by 0.5 eV on average, and was about as often too wide as too narrow.", "r²SCAN+U can choose the wrong magnetic order, or give one to a crystal that really has none."], "caution": "Some of these results are doubtful; see the notes after them.", "values": {"static_permittivity": null, "electronic_permittivity": 3.58, "ionic_permittivity": null, "refractive_index": 1.89, "principal_refractive_indices": [1.838, 1.913, 1.922], "birefringence": 0.083, "reflectance_below_the_gap": 0.095, "electronic_polarisability_Å3_per_formula_unit": 7.64, "static_permittivity_tensor": null, "electronic_permittivity_tensor": [[3.38, 0, 0], [0, 3.69, 0], [0, 0, 3.66]], "born_charges_e": [{"site": "Mg", "mean": 1.99, "tensor": [[1.97, 0, 0.37], [0, 2.02, 0], [0.6, 0, 2.0]]}, {"site": "Al", "mean": 3.07, "tensor": [[3.38, 0, 0], [0, 2.62, 0], [0, 0, 3.22]]}, {"site": "V", "mean": 3.16, "tensor": [[2.65, 0, 0], [0, 3.26, -0.24], [0, -0.19, 3.57]]}, {"site": "O1", "mean": -2.03, "tensor": [[-1.61, 0, 0], [0, -1.79, 0.24], [0, 0.26, -2.7]]}, {"site": "O2", "mean": -2.08, "tensor": [[-2.39, 0, 0.29], [0, -2.16, 0], [0.27, 0, -1.7]]}], "infrared_active_frequencies_cm-1": [204, 206, 245, 286, 312, 322, 424, 429, 432, 442, 452, 482, 506, 510, 544, 550, 645, 653, 664, 702], "permittivity_that_each_adds": null, "other_optical_frequencies_cm-1": [-262, 217, 298, 304, 310, 325, 330, 349, 397, 411, 413, 503, 514, 569, 581, 591, 671, 697, 748], "highest_polar_longitudinal_frequency_cm-1": 858}, "structure": {"cell": {"a": 5.832, "b": 5.8, "c": 8.196}, "sites": [["Mg", "4c", 0.25, 0.25, 0.25], ["Al", "4e", 0, 0.25, 0.6307], ["V", "4a", 0, 0, 0], ["O", "8h", 0, 0.0009, 0.2417], ["O", "8i", 0.2488, 0.25, 0.9982]], "relaxed_in": "r²SCAN+U (U = 1 eV on V)", "starting_structure": "a calculated one from the Alexandria database"}, "ground_state": {"method": "r²SCAN+U", "program": "dft", "energy_above_hull_meV_per_atom": 27, "magnetic_order": "antiferromagnetic"}, "notes_on_the_results": {"notes": ["The static permittivity is too unsure to count as a result. A vibration at Γ is imaginary, at 262i cm⁻¹, so in r²SCAN+U the crystal would distort, unless zero-point motion or heat holds it. The ions' response holds only at a minimum. Moving the atoms along the vibration at 262i cm⁻¹ would lower the space group to C2/c. As calculated, the static permittivity would be 8.61 along a, 8.41 along b and 9.81 along c, with a mean of 8.94.", "The lowest optical vibration's kinetic energy is 100% O, and the highest one's 100% O.", "By site, the lowest vibration's kinetic energy is 100% O2.", "Where the gap without exact exchange is narrow or closed, as it is here, HSE06's electronic permittivity can be far off.", "The structure's symmetry forbids piezoelectricity.", "For comparison, the crystal was relaxed again and calculated wholly in PBEsol, with a U of 2.4 eV on V. Its volume there is 0.1% larger. Its gap on the k-mesh is then 1.47 eV. That gives a mean electronic permittivity of 4.11 and a static one of 9.62, with the lowest vibration at 196 cm⁻¹. That relaxation, and any run in PBEsol with phonons or Berry phases, count in this record's times, but not in its values."]}, "run_times": {"this_property": ["r²SCAN+U finite-difference Γ-point phonons with their ground state (28 atoms, 64 k-points, spin-polarised): 11 min on 16 vCPUs (AMD EPYC).", "r²SCAN+U single point with Berry-phase polarisation, 26 runs (28 atoms, 75 k-points, spin-polarised): 14 to 60 s each on 16 vCPUs (AMD EPYC), summing to 20 min.", "HSE06 single point (28 atoms, 18 k-points, spin-polarised): 4.0 min on 16 vCPUs (AMD EPYC).", "HSE06 DFPT permittivity and Born charges with their ground state (28 atoms, 18 k-points, further k-points of its own for the field's response, spin-polarised): 5.2 min on 32 vCPUs (AMD EPYC).", "PBEsol+U single point, 2 runs (28 atoms, 32 k-points, spin-polarised): 14 to 15 s each on 4 vCPUs (AMD EPYC).", "PBEsol+U single point (28 atoms, 160 k-points, spin-polarised): 13 s on 16 vCPUs (AMD EPYC).", "PBEsol+U search for the lowest filling of the orbitals (28 atoms, 15 k-points, spin-polarised, light settings): 62 s on 4 vCPUs (AMD EPYC).", "PBEsol+U relaxation (28 atoms, 32 k-points, spin-polarised, 5 steps): 12 s on 16 vCPUs (AMD EPYC).", "PBEsol+U single point with band energies, 3 runs (28 atoms, 160 k-points, spin-polarised): from 15 s (bands at 21 k-points) to 25 s (bands at 80 k-points) on 16 vCPUs (AMD EPYC), summing to 55 s.", "PBEsol+U DFPT Γ-point phonons, permittivity and Born charges with their ground state (28 atoms, 64 k-points, further k-points of its own for the field's response, spin-polarised): 4.5 min on 16 vCPUs (AMD EPYC).", "Together these used 14 vCPU-hours."]}}